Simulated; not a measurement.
{"formula": "Cu3MnS4", "space_group": "I-42m", "property": "surface energy and work function", "of": {"face": "(0 0 1)", "termination": "half a plane of Cu, with 2 S at 1.30 Å beneath it as cut"}, "method": {"name": "r²SCAN on a slab", "program": "dft", "known_error": "In our r²SCAN tests on four faces of Fe and Ni, work functions were 0.25 to 1.0 eV too low, and Fe's mean surface energy matched measurement; other magnets' are untested."}, "notes": ["The slab was started in the crystal's magnetic order, and no other was tried at the face.", "The surface stress is rough: in our test on one face of a metal, it went from 0.8 to 1.9 N/m with the mesh and the thickness.", "The moments are sizes, for each element's outermost atoms, however deep those lie. Each is within a sphere whose radius is about 0.4 of its atom's shortest bond, so a change in that bond at the face changes the value by that alone.", "The cut leaves half of one plane on each side, and a face that ends in a whole plane can have very different values.", "The cut breaks 14.6 Cu–S (2.26 Å) bonds per nm², for the two new faces together.", "The slab is bare and stoichiometric. A learned potential (PET-OMat) chose its cut and starting positions, from which r²SCAN relaxed it. A reconstruction may have been missed, and no other thickness was tried.", "The remaining notes are on the crystal's structure and ground state.", "Without a U, r²SCAN can turn an insulating sulfide or selenide with moments into a metal, as r²SCAN did GaV₄S₈ in our tests, though most such metals had no gap in HSE06 either.", "r²SCAN can give a metal moments that are too large, or that the real one lacks, and can choose the wrong order."], "caution": "Some of these results are doubtful; see the notes after them.", "structure": {"cell": {"a": 5.235, "c": 10.406}, "sites": [["Cu", "2a", 0, 0, 0], ["Cu", "4d", 0, 0.5, 0.25], ["Mn", "2b", 0, 0, 0.5], ["S", "8i", 0.2496, 0.2496, 0.3748]], "relaxed_in": "r²SCAN", "starting_structure": "a calculated one from the Alexandria database", "slab": {"atoms": 16, "thickness_A": 10.4, "surface_cell": {"a": 5.24, "b": 5.24, "gamma": 90.0}}}, "values": {"surface_energy_J_per_m2": 0.61, "work_function_eV": 5.98, "tensile_surface_stress_averaged_over_directions_N_per_m": -0.5, "outer_atoms_move_out_from_slab_middle_A": {"Cu": -1.99}, "moment_within_spheres_of_topmost_atoms_μB": {"Mn": 2.9}, "their_moment_within_spheres_in_the_crystal_μB": {"Mn": 3.37}}, "ground_state": {"method": "r²SCAN", "program": "dft", "energy_above_hull_meV_per_atom": 15, "magnetic_order": "ferrimagnetic"}, "notes_on_the_results": {"notes": ["Relaxing moves Cu atoms by up to 2.0 Å, so the values are of a face that has rearranged, and may no longer end as it was cut.", "The remaining notes are on the crystal's structure and ground state.", "Learned potentials relaxed some other structures of this formula and put them higher, and DFT didn't calculate them, so one may still be lower."]}, "run_times": {"this_property": ["The learned potential PET-OMat, first guess at the structure, which DFT may not use (8 atoms): 7 s on 4 vCPUs (AMD EPYC).", "The learned potential PET-OMat, screening and relaxations of candidate slabs, 3 runs (at most 96 atoms): from 42 s (1 face) to 6.1 min (13 faces) on 16 vCPUs (AMD EPYC), summing to 7.9 min.", "r²SCAN relaxation in a fixed cell, 5 runs (spin-polarised, cell with vacuum): from 25 s (16 atoms, 49 k-points, 7 steps) to 7.5 min (64 atoms, 18 k-points, 8 steps) on 16 vCPUs, summing to 20 min.", "r²SCAN single point, 10 runs (spin-polarised): from 23 s (16 atoms, 121 k-points, cell with vacuum) to 11 min (64 atoms, 36 k-points, cell with vacuum) on 16 vCPUs, summing to 39 min.", "Together these used 18 vCPU-hours.", "These runs were for 5 cuts of its faces together."]}}